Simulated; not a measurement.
{"formula": "La2MgIr4As3", "space_group": "P-4m2", "property": "optical response and colour of a metal", "method": {"name": "r²SCAN", "program": "dft", "known_error": "In our tests on 21 metals, its reflectance near 633 nm missed the measured one by 4 percentage points in the median, but by 19 to 28 in copper, TiN and AuAl₂, and in an earlier test by 38 in VN."}, "notes": ["The spectrum is that of independent particles, without local fields or spin–orbit coupling. The free electrons' damping isn't calculated, but taken as 0.1 eV. The transitions between bands are smeared by 0.1 eV, and their lifetimes, which would smooth peaks and dips, are left out.", "A reflectance is a flat surface's at normal incidence, and the colour is that of its mirror reflection in daylight. They and ε are means over polarisations. The film is free-standing and has that mean ε, and the sunlight is AM1.5G. The sphere is far smaller than the wavelength, and a value for a range is a mean over photon energy.", "r²SCAN misplaces the f levels of La, so the transitions from or to them are unreliable.", "The lowest plasmon is taken as the first energy at which ε₁ rises through zero with an ε₂ under 2, or under 5 if that zero is sharp. The strongest peak of energy loss can lie far higher. Over 8 eV ε₁ often grazes zero, so the plasmon can be many eV wide, and another zero could have counted. Its energy hasn't been tested against measurement."], "values": {"unscreened_plasma_energy_of_free_electrons_eV": 3.06, "polarisation_of_plasmon_and_onset": "none, as they are those of the mean ε", "lowest_plasmon_eV": 16.03, "interband_onset_eV": null, "reflectance_percent": {"450 nm": 47, "550 nm": 46, "633 nm": 46, "650 nm": 46}, "permittivity_at_633_nm": {"ε1": 9.1, "ε2": 17}, "interband_ε2": {"0.5 eV": 30, "0.75 eV": 31, "1 eV": 26, "1.25 eV": 21, "1.5 eV": 13, "2 eV": 17, "3 eV": 15, "5 eV": 9.2}, "colour_CIELAB": {"L*": 74, "a*": 0, "b*": 0, "C*": 0}, "sunlight_absorbed_by_an_opaque_piece_percent": 51, "daylight_through_a_10_nm_film_percent": 26, "width_of_hyperbolic_range_eV": 0.0, "absorption_of_a_small_sphere_in_water_um2_per_um3": {"400 to 700 nm": 12, "700 to 1350 nm": 5.8}, "mean_interband_ε2_from_800_to_2500_nm": 25}, "structure": {"cell": {"a": 4.156, "c": 10.873}, "sites": [["La", "2g", 0, 0.5, 0.252], ["Mg", "1a", 0, 0, 0], ["Ir", "1c", 0.5, 0.5, 0.5], ["Ir", "1d", 0, 0, 0.5], ["Ir", "2g", 0, 0.5, 0.8524], ["As", "1b", 0.5, 0.5, 0], ["As", "2g", 0, 0.5, 0.6304]], "relaxed_in": "r²SCAN", "starting_structure": "a calculated one from the Alexandria database"}, "ground_state": {"method": "r²SCAN", "program": "dft", "energy_above_hull_meV_per_atom": 83, "magnetic_order": "none"}, "notes_on_the_results": {"notes": ["The free electrons' plasma energy is 3.06 eV (3.0 across c and 3.1 along c). The mean ε₁ first rises through zero at 0.50 eV, but with an ε₂ of 37 that is too damped to count as a plasmon. The lowest zero that is sharp, or has little loss, is the plasmon at 16.03 eV.", "Up to 8 eV, the mean ε₂ of the transitions between bands has a local peak of 17 at 2.2 eV. It is already over 1 at 0.3 eV, the lowest energy that is looked at, so no onset is given. A clear window, in which it stays under 1 just above the plasmon, is looked for only where the plasmon lies under 5 eV.", "The absorption of a small sphere of it in water has no strong, clear peak between 0.5 and 5 eV, but rises to 46 μm² per μm³ by 5 eV. The sphere's plasmon needs ε₁ near −3.5 and a small ε₂.", "From 5.13 eV to 5.55 eV, ε₁ is negative for one polarisation and positive for another, and that is the widest of several such stretches. But to count as hyperbolic it has to be larger in size than ε₂ in both, and no such range is 0.05 eV wide. Within that stretch it comes nearest at 5.24 eV, where ε is 1.3 + 8.5i across c and −0.41 + 8.9i along c."]}, "run_times": {"this_property": ["r²SCAN single point with independent-particle optics (10 atoms, 324 k-points, 162-point k-mesh for the optics, 173 bands, k·p interpolation between the k-points): 2.3 min on 4 vCPUs (AMD EPYC)."]}}